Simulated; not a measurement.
{"formula": "SrCaSn(PO4)2", "space_group": "P2_1/m", "property": "Bader charges", "method": {"name": "r²SCAN, with Bader's analysis of the density", "program": "our DFT code", "known_error": "In our tests on over 100 crystals, our DFT code's and VASP's mean charges of an element differed by 0.01 e in the median, and by about 0.3 e at most, in perchlorates, where our DFT code's match a calculation with all the electrons."}, "notes": ["Sites are numbered by element in the order of the structure's list, and are given only where an element's atoms differ by 0.05 e or more.", "A Bader charge is not an oxidation state: in a salt it's usually smaller, and in an alloy it also counts how the atoms share the space.", "Our own script averages the atoms' charges, and gives any maximum of the density on a bond between two like atoms of a non-metal or metalloid to those atoms.", "The values leave out spin–orbit coupling.", "The remaining notes are on the crystal's structure and ground state.", "The gap in r²SCAN is typically 20 to 30% too narrow, by our tests."], "structure": {"cell": {"a": 6.633, "b": 5.349, "c": 11.044, "beta": 106.62}, "sites": [["Sr", "2e", 0.2204, 0.25, 0.4533], ["Ca", "2e", 0.5891, 0.25, 0.8012], ["Sn", "2e", 0.857, 0.25, 0.1258], ["P", "2e", 0.0153, 0.25, 0.7379], ["P", "2e", 0.5936, 0.25, 0.3076], ["O", "2e", 0.2466, 0.25, 0.8149], ["O", "2e", 0.4737, 0.25, 0.1661], ["O", "2e", 0.8314, 0.25, 0.3124], ["O", "2e", 0.9683, 0.25, 0.5951], ["O", "4f", 0.0966, 0.5206, 0.2195], ["O", "4f", 0.4593, 0.5163, 0.6271]], "relaxed_in": "r²SCAN", "starting_structure": "a calculated one from the Materials Project"}, "values": {"mean_charges_e": {"Sr": 1.71, "Ca": 1.65, "Sn": 1.43, "P": 3.85, "O": -1.56}, "charges_of_unlike_sites_e": {"O1": -1.58, "O2": -1.58, "O3": -1.52, "O4": -1.58, "O5": -1.54, "O6": -1.58}, "mean_basin_volumes_Å3": {"Sr": 16.8, "Ca": 12.9, "Sn": 27.6, "P": 2.7, "O": 15.6}}, "ground_state": {"method": "r²SCAN", "program": "our DFT code", "energy_above_hull_meV_per_atom": 34, "magnetic_order": "none"}, "notes_on_the_results": {"notes": ["The remaining notes are on the crystal's structure and ground state.", "The crystal's relaxation began in space group P-1 with 26 atoms in the primitive cell, and ended within 0.03 Å of the higher symmetry of space group P2_1/m."]}, "run_times": {"this_property": ["Our DFT code, r²SCAN single point with Bader charges (26 atoms, 108 k-points): 27 s on 16 vCPUs (AMD EPYC)."]}}